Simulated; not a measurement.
{"formula": "SrZrWO6", "space_group": "P-31c", "property": "phonon spectrum", "method": {"name": "harmonic phonons by finite displacements in r²SCAN", "program": "The DFT code for the forces and phonopy 4.13 for the interpolation, with our own scripts for the force constants and sums", "known_error": "In our tests of r²SCAN on insulators without moments, the highest optical frequency at Γ, without any longitudinal shift, was typically 1.3% from the measured one (91 crystals) and the entropy at 298 K 1.2% (62), with nine in ten within about 6 and 4%, but one soft polar mode was 30% too low."}, "notes": ["The force constants are from frozen waves at 4 distinct wavevectors, on a superlattice that is at least 10 Å across.", "The LO–TO splitting is from Born charges and ε∞ found by perturbation theory with r²SCAN.", "The sums over the modes are given whether or not the crystal survives to each temperature, and leave out anharmonicity and thermal expansion.", "An instability between the calculated wavevectors could be missed, as could a weak one to a uniform strain.", "The Debye temperature is that of a Debye spectrum with the same mean frequency, and can lie far from the usual one, which rests on the sound waves.", "The dispersion's lines are in the reciprocal axes of the conventional cell, and run from Γ up to the wave that doubles the primitive cell. A point with * is interpolated, which is least sure for the lowest branches, and can make a real mode imaginary. At ζ = 0 the longitudinal modes have their shift for that direction.", "The values leave out spin–orbit coupling.", "The remaining notes are on the crystal's structure and ground state.", "In a wide-gap oxide of Ti, V, Nb, Ta, Mo or W, the gap in r²SCAN is typically 0 to 15% below the measured edge of absorption, by our tests."], "values": {"has_imaginary_modes": false, "highest_frequency_cm-1": 798, "optical_frequencies_at_gamma_cm-1": [27, 38, 61, 61, 87, 107, 107, 123, 124, 124, 165, 165, 176, 190, 190, 230, 243, 260, 270, 270, 274, 274, 284, 286, 286, 290, 290, 415, 415, 431, 431, 470, 470, 471, 471, 472, 473, 550, 557, 557, 566, 566, 627, 627, 640, 640, 656, 658, 687, 789, 790], "frequencies_at_zone_boundary_cm-1": {"M": [30, 49, 53, 69, 88, 89, 101, 103, 110, 123, 123, 141, 156, 159, 162, 168, 193, 195, 201, 217, 234, 242, 257, 257, 268, 270, 292, 297, 348, 359, 427, 427, 447, 452, 454, 469, 499, 505, 533, 535, 552, 556, 584, 588, 596, 609, 638, 638, 654, 666, 692, 702, 793, 793], "A": [33, 33, 39, 39, 39, 39, 60, 60, 117, 117, 117, 117, 174, 174, 177, 177, 177, 177, 234, 234, 272, 272, 272, 272, 275, 275, 288, 288, 288, 288, 423, 423, 423, 423, 470, 470, 470, 470, 474, 474, 561, 561, 561, 561, 634, 634, 634, 634, 657, 657, 688, 688, 790, 790], "L": [51, 51, 58, 58, 79, 79, 105, 105, 119, 119, 129, 129, 157, 157, 167, 167, 191, 191, 213, 213, 236, 236, 257, 257, 269, 269, 294, 294, 354, 354, 428, 428, 448, 448, 463, 463, 502, 502, 531, 531, 560, 560, 576, 576, 610, 610, 638, 638, 660, 660, 696, 696, 793, 793]}, "dispersion_cm-1": {"(ζ, 0, 0)": {"ζ = 0": [0, 0, 0, 27, 38, 61, 61, 87, 107, 107, 123, 124, 132, 165, 165, 176, 190, 190, 230, 243, 260, 270, 274, 274, 284, 284, 286, 290, 290, 343, 415, 431, 431, 465, 470, 471, 471, 472, 473, 550, 552, 557, 566, 566, 618, 627, 640, 640, 656, 658, 687, 731, 789, 790], "ζ = 1/4*": [33, 36, 48, 56, 67, 82, 93, 107, 112, 113, 116, 117, 127, 154, 165, 180, 180, 198, 221, 234, 244, 261, 264, 265, 270, 275, 292, 294, 345, 349, 419, 430, 445, 449, 455, 468, 496, 502, 518, 538, 549, 555, 566, 575, 606, 616, 640, 642, 658, 663, 681, 720, 789, 796], "ζ = 1/2": [30, 49, 53, 69, 88, 89, 101, 103, 110, 123, 123, 141, 156, 159, 162, 168, 193, 195, 201, 217, 234, 242, 257, 257, 268, 270, 292, 297, 348, 359, 427, 427, 447, 452, 454, 469, 499, 505, 533, 535, 552, 556, 584, 588, 596, 609, 638, 638, 654, 666, 692, 702, 793, 793]}, "(ζ, ζ, 0)": {"ζ = 0": [0, 0, 0, 27, 38, 61, 61, 87, 107, 107, 123, 124, 132, 165, 165, 176, 190, 190, 230, 243, 260, 270, 274, 274, 284, 284, 286, 290, 290, 343, 415, 431, 431, 465, 470, 471, 471, 472, 473, 550, 552, 557, 566, 566, 618, 627, 640, 640, 656, 658, 687, 731, 789, 790], "ζ = 1/3*": [63, 63, 78, 78, 89, 89, 93, 93, 116, 116, 127, 132, 166, 169, 169, 175, 196, 196, 216, 216, 231, 231, 262, 262, 284, 287, 287, 287, 345, 354, 421, 426, 440, 440, 461, 472, 497, 497, 521, 521, 566, 576, 576, 584, 594, 594, 642, 642, 662, 664, 698, 698, 794, 794], "ζ = 1/2": [30, 49, 53, 69, 88, 89, 101, 103, 110, 123, 123, 141, 156, 159, 162, 168, 193, 195, 201, 217, 234, 242, 257, 257, 268, 270, 292, 297, 348, 359, 427, 427, 447, 452, 454, 469, 499, 505, 533, 535, 552, 556, 584, 588, 596, 609, 638, 638, 654, 666, 692, 702, 793, 793]}, "(0, 0, ζ)": {"ζ = 0": [0, 0, 0, 27, 40, 61, 61, 87, 107, 107, 124, 124, 165, 165, 170, 176, 190, 190, 233, 243, 260, 270, 270, 274, 274, 284, 286, 286, 290, 290, 415, 415, 431, 431, 470, 470, 471, 471, 472, 477, 557, 557, 566, 566, 627, 627, 640, 640, 656, 658, 687, 688, 789, 790], "ζ = 1/4*": [20, 20, 29, 30, 40, 55, 55, 80, 110, 110, 122, 122, 169, 169, 171, 176, 186, 186, 232, 238, 266, 271, 271, 274, 274, 281, 287, 287, 290, 290, 417, 417, 429, 429, 470, 470, 470, 470, 473, 476, 558, 558, 565, 565, 630, 630, 638, 638, 657, 658, 687, 688, 789, 790], "ζ = 1/2": [33, 33, 39, 39, 39, 39, 60, 60, 117, 117, 117, 117, 174, 174, 177, 177, 177, 177, 234, 234, 272, 272, 272, 272, 275, 275, 288, 288, 288, 288, 423, 423, 423, 423, 470, 470, 470, 470, 474, 474, 561, 561, 561, 561, 634, 634, 634, 634, 657, 657, 688, 688, 790, 790]}}, "density_of_states": {"bin_width_cm-1": 40, "percent_of_modes": [1, 8, 9, 6, 8, 5, 9, 4, 4, 0, 4, 7, 4, 6, 6, 5, 5, 3, 0, 4]}, "mean_frequency_cm-1": 354, "mean_frequency_by_element_cm-1": {"Sr": 120, "Zr": 214, "W": 179, "O": 446}, "debye_temperature_of_the_mean_frequency_K": 679, "widest_gap_cm-1": 58, "branch_groups": [{"branches": 30, "range_cm-1": [0, 359], "kinetic_energy_percent": {"O": 44, "Sr": 20, "Zr": 18, "W": 18}}, {"branches": 22, "range_cm-1": [415, 731], "kinetic_energy_percent": {"O": 94}}, {"branches": 2, "range_cm-1": [789, 798], "kinetic_energy_percent": {"O": 99}}], "zero_point_energy_meV_per_atom": 65.9, "vibrational_free_energy_meV_per_atom": {"50 K": 65, "100 K": 63, "200 K": 52, "298 K": 33, "600 K": -60, "1000 K": -239}, "vibrational_entropy_J_per_K_mol_atoms": {"50 K": 2.4, "100 K": 6.7, "200 K": 14.8, "298 K": 21.7, "600 K": 36.6, "1000 K": 48.7}, "isochoric_heat_capacity_J_per_K_mol_atoms": {"50 K": 4.1, "100 K": 8.7, "200 K": 15.2, "298 K": 19.0, "600 K": 23.1, "1000 K": 24.2}, "isochoric_specific_heat_at_298_K_J_per_g_K": 0.372, "mean_on_site_force_constant_N_per_m": {"Sr": 90, "Zr": 363, "W": 616, "O": 223}, "rms_displacement_along_one_axis_at_298_K_Å": {"Sr": 0.101, "Zr": 0.101, "W": 0.089, "O": 0.103}, "rms_displacement_along_one_axis_at_0_K_Å": {"Sr": 0.043, "Zr": 0.039, "W": 0.031, "O": 0.058}, "rms_displacement_by_axis_at_298_K_Å": {"Sr": {"c": 0.08, "perpendicular to c": 0.11}, "Zr": {"c": 0.127, "perpendicular to c": 0.085}, "W": {"c": 0.103, "perpendicular to c": 0.081}, "O": {"c": 0.1, "perpendicular to c": 0.104}}}, "structure": {"cell": {"a": 5.379, "c": 10.501}, "sites": [["Sr", "2b", 0, 0, 0], ["Zr", "2c", "1/3", "2/3", 0.25], ["W", "2d", "2/3", "1/3", 0.25], ["O", "12i", 0.0231, 0.3895, 0.6465]], "relaxed_in": "r²SCAN", "starting_structure": "a calculated one from the Alexandria database"}, "ground_state": {"method": "r²SCAN", "program": "dft", "energy_above_hull_meV_per_atom": 105, "magnetic_order": "none"}, "notes_on_the_results": {"notes": ["The optical frequencies at Γ are without the shift of the longitudinal modes, which takes none above the highest.", "The zone's boundary is listed only where a wave doubles the cell. The softest mode there has 49% of its kinetic energy on Sr, 22% on Zr, 17% on W and 12% on O. Sr moves furthest."]}, "run_times": {"this_property": ["r²SCAN single point (18 atoms, 96 k-points): 24 s on 4 vCPUs (Intel Xeon).", "r²SCAN single point, 47 runs: from 14 s (18 atoms, 96 k-points) to 57 s (36 atoms, 48 k-points) on 16 vCPUs (Intel Xeon), summing to 27 min.", "r²SCAN DFPT permittivity and Born charges with their ground state (18 atoms, 48 k-points, further k-points of its own for the field's response): 18 s on 16 vCPUs (Intel Xeon).", "phonopy, phonon spectrum and thermal properties from given force constants (18 atoms): 5 s on 4 vCPUs (AMD EPYC).", "phonopy, phonon density of states from given force constants (18 atoms): 3 s on 4 vCPUs (AMD EPYC).", "phonopy, phonon dispersion from given force constants (18 atoms): 2 s on 4 vCPUs (AMD EPYC).", "Together these used 7.3 vCPU-hours."]}}